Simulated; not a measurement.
{"formula": "HgCdS2", "space_group": "Pmn2_1", "property": "phonon spectrum", "method": {"name": "harmonic phonons by finite displacements in r²SCAN+rVV10", "program": "Our DFT code for the forces and phonopy 4.13 for the interpolation, with our own scripts for the force constants and sums", "known_error": "In our tests of r²SCAN, 11 of 136 crystals with a measured structure had an imaginary mode, and in 7 crystals whose lowest mode was at 20i to 73i cm⁻¹, VASP's lay within 9 cm⁻¹ of it."}, "notes": ["The force constants are from frozen waves at 8 distinct wavevectors, on a superlattice that is at least 8 Å across. One further wave was calculated apart, and the interpolation doesn't use it.", "The LO–TO splitting is from Born charges and ε∞ found by perturbation theory in our DFT code with r²SCAN.", "The dispersion's lines are in the reciprocal axes of the conventional cell, and run from Γ up to the wave that doubles the primitive cell. A point with * is interpolated, which is least sure for the lowest branches, and can make a real mode imaginary. At ζ = 0 the longitudinal modes have their shift for that direction. On a superlattice under 10 Å across, a low mode with * can be off by half or more, as one was in our test of HfVGe. Here the interpolation may well make the lowest modes too soft.", "Wavevectors q are in the reciprocal axes of the conventional cell.", "The values leave out spin–orbit coupling.", "The remaining notes are on the crystal's structure and ground state.", "Without spin–orbit coupling, a narrow gap in r²SCAN+rVV10 of a compound of Sb, Te, Hg or Tl can be too wide as well as too narrow."], "caution": "Some of these results are doubtful; see the notes after them.", "values": {"has_imaginary_modes": null, "highest_frequency_cm-1": 298, "optical_frequencies_at_gamma_cm-1": [20, 26, 27, 43, 44, 44, 103, 107, 127, 194, 198, 209, 230, 230, 251, 254, 272, 272, 284, 295, 297], "frequencies_at_zone_boundary_cm-1": {"q = (1/2, 0, 1/2)": [19, 19, 33, 33, 48, 48, 54, 54, 102, 102, 130, 130, 238, 238, 258, 258, 267, 267, 275, 275, 282, 282, 292, 292], "q = (0, 1/2, 0)": [19, 22, 24, 30, 32, 47, 49, 49, 71, 82, 106, 124, 199, 204, 238, 239, 250, 262, 266, 269, 278, 284, 292, 294], "q = (1/2, 1/2, 1/2)": [19, 19, 25, 25, 40, 40, 45, 45, 107, 107, 133, 133, 242, 242, 245, 245, 262, 262, 267, 267, 288, 288, 294, 294], "q = (0, 0, 1/2)": [21, 21, 23, 23, 33, 33, 39, 39, 85, 85, 119, 119, 215, 215, 219, 219, 253, 253, 262, 262, 286, 286, 291, 291], "q = (1/2, 1/2, 0)": [22, 22, 29, 29, 39, 39, 62, 62, 101, 101, 126, 126, 234, 234, 246, 246, 267, 267, 275, 275, 283, 283, 298, 298], "q = (0, 1/2, 1/2)": [24, 24, 32, 32, 43, 43, 47, 47, 90, 90, 111, 111, 224, 224, 241, 241, 256, 256, 257, 257, 281, 281, 288, 288], "q = (1/2, 0, 0)": [29, 29, 36, 36, 51, 51, 63, 63, 96, 96, 123, 123, 243, 243, 255, 255, 269, 269, 275, 275, 284, 284, 294, 294]}, "dispersion_cm-1": {"(ζ, 0, 0)": {"ζ = 0": [0, 0, 0, 20, 27, 28, 43, 44, 44, 103, 107, 127, 194, 209, 230, 230, 234, 254, 272, 272, 278, 284, 295, 297], "ζ = 1/8*": [5, 13, 26, 31, 33, 39, 44, 50, 56, 102, 106, 126, 199, 213, 234, 237, 240, 257, 269, 275, 280, 283, 294, 296], "ζ = 1/4*": [17, 20, 33, 39, 43, 47, 51, 72, 72, 100, 108, 123, 212, 225, 245, 254, 255, 264, 266, 276, 279, 285, 291, 295], "ζ = 3/8*": [23, 28, 37, 37, 49, 52, 55, 73, 89, 99, 116, 124, 228, 239, 256, 258, 265, 268, 270, 276, 279, 287, 290, 296], "ζ = 1/2": [29, 29, 36, 36, 51, 51, 63, 63, 96, 96, 123, 123, 243, 243, 255, 255, 269, 269, 275, 275, 284, 284, 294, 294]}, "(0, ζ, 0)": {"ζ = 0": [0, 0, 0, 20, 26, 27, 43, 44, 45, 104, 107, 128, 194, 198, 230, 230, 251, 254, 267, 272, 276, 284, 295, 297], "ζ = 1/8*": [7, 8, 20, 22, 27, 31, 43, 44, 46, 102, 107, 127, 195, 199, 231, 233, 251, 252, 269, 271, 277, 284, 295, 297], "ζ = 1/4*": [14, 15, 21, 28, 36, 40, 44, 45, 49, 96, 107, 126, 196, 201, 234, 239, 250, 250, 269, 272, 277, 284, 294, 296], "ζ = 3/8*": [18, 21, 22, 29, 34, 47, 47, 48, 61, 89, 106, 125, 198, 203, 237, 240, 250, 256, 267, 272, 277, 284, 292, 294], "ζ = 1/2": [19, 22, 24, 30, 32, 47, 49, 49, 71, 82, 106, 124, 199, 204, 238, 239, 250, 262, 266, 269, 278, 284, 292, 294]}, "(0, 0, ζ)": {"ζ = 0": [0, 0, 0, 20, 26, 27, 43, 44, 46, 103, 107, 127, 198, 209, 228, 230, 242, 251, 272, 272, 275, 286, 295, 297], "ζ = 1/8*": [8, 8, 20, 24, 27, 28, 43, 43, 45, 103, 108, 127, 199, 210, 227, 229, 242, 252, 270, 271, 276, 287, 295, 296], "ζ = 1/4*": [15, 16, 21, 25, 31, 38, 38, 42, 51, 101, 111, 124, 203, 212, 225, 226, 245, 254, 265, 269, 278, 288, 294, 294], "ζ = 3/8*": [19, 21, 22, 24, 34, 35, 35, 41, 69, 96, 115, 122, 209, 215, 221, 223, 248, 258, 259, 266, 282, 289, 291, 293], "ζ = 1/2": [21, 21, 23, 23, 33, 33, 39, 39, 85, 85, 119, 119, 215, 215, 219, 219, 253, 253, 262, 262, 286, 286, 291, 291]}}, "density_of_states": {"bin_width_cm-1": 20, "percent_of_modes": [4, 15, 12, 3, 5, 6, 5, 0, 0, 0, 3, 8, 11, 14, 15], "percent_imaginary": 0.5}, "mean_frequency_cm-1": null, "zero_point_energy_meV_per_atom": null, "vibrational_entropy_J_per_K_mol_atoms": null, "isochoric_heat_capacity_J_per_K_mol_atoms": null}, "structure": {"cell": {"a": 4.162, "b": 7.18, "c": 6.78}, "sites": [["Hg", "2a", 0, 0.0849, 0], ["Cd", "2a", 0, 0.4174, 0.4981], ["S", "2a", 0, 0.0846, 0.6222], ["S", "2a", 0, 0.4207, 0.1242]], "relaxed_in": "r²SCAN+rVV10", "starting_structure": "a calculated one from the Alexandria database"}, "ground_state": {"method": "r²SCAN+rVV10", "program": "our DFT code", "energy_above_hull_meV_per_atom": 25, "magnetic_order": "none"}, "notes_on_the_results": {"notes": ["It isn't settled whether any mode is imaginary. Although no mode is imaginary at the wavevectors that were calculated, the interpolation makes 0.5% of the modes between them imaginary, down to 14i cm⁻¹. Calculated directly at q = (1/4, 0, 1/4), where it gave 13i, the lowest mode is 22 cm⁻¹. At its other dips, calculated directly, the lowest mode is 21 cm⁻¹ at q = (1/3, 1/2, 1/3).", "The optical frequencies at Γ are without the shift of the longitudinal modes, which takes none above the highest.", "The zone's boundary is listed only where a wave doubles the cell. The softest mode there has 92% of its kinetic energy on Hg. Hg moves furthest.", "The sums over the modes don't count as values, since they need every mode to be real, which is in doubt. With every imaginary mode, which is 0.5% of all, taken as a real one of the same size, the sums over the zone give a mean frequency of 161 cm⁻¹, a zero-point energy of 29.9 meV per atom, and at 298 K an entropy of 41.2 and a heat capacity of 23.3 J/(K·mol of atoms). The lowest gap in the spectrum runs from 133 to 194 cm⁻¹."]}, "run_times": {"this_property": ["Our DFT code, r²SCAN+rVV10 single point (8 atoms, 360 k-points): 47 s on 4 vCPUs (AMD EPYC).", "Our DFT code, r²SCAN+rVV10 single point, 90 runs: from 15 s (8 atoms, 360 k-points) to 2.9 min (48 atoms, 48 k-points) on 16 vCPUs (AMD EPYC), summing to 77 min.", "Our DFT code, r²SCAN DFPT permittivity and Born charges with their ground state (8 atoms, 180 k-points, further k-points of its own for the field's response): 51 s on 16 vCPUs (AMD EPYC).", "phonopy, phonon spectrum and thermal properties from given force constants (8 atoms): 2 s on 4 vCPUs (Intel Xeon).", "phonopy, phonon density of states from given force constants (8 atoms): 2 s on 4 vCPUs (AMD EPYC).", "phonopy, phonon dispersion from given force constants (8 atoms): 1 s on 4 vCPUs (AMD EPYC).", "Together these used 21 vCPU-hours."]}}